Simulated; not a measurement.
{"formula": "Sc12Co6Te", "space_group": "Im-3", "property": "Bader charges", "method": {"name": "r²SCAN, with Bader's analysis of the density", "program": "our DFT code", "known_error": "In our tests on over 100 crystals, our DFT code's and VASP's mean charges of an element differed by 0.01 e in the median, and by about 0.3 e at most, in perchlorates, where our DFT code's match a calculation with all the electrons."}, "notes": ["A Bader charge is not an oxidation state: in a salt it's usually smaller, and in an alloy it also counts how the atoms share the space.", "Our own script averages the atoms' charges, and gives any maximum of the density on a bond between two like atoms of a non-metal or metalloid to those atoms.", "Electrons between the atoms, as in an electride, count as an atom's unless the density has a maximum there.", "The values leave out spin–orbit coupling.", "The remaining notes are on the crystal's structure and ground state.", "r²SCAN can give a metal moments that are too large, or that the real one lacks, and can choose the wrong order."], "caution": "Some of these results are doubtful; see the notes after them.", "structure": {"cell": {"a": 9.003}, "sites": [["Sc", "24g", 0, 0.2012, 0.3007], ["Co", "12e", 0.1192, 0, 0.5], ["Te", "2a", 0, 0, 0]], "relaxed_in": "r²SCAN", "starting_structure": "a calculated one from the Alexandria database"}, "values": {"mean_charges_e": {"Sc": null, "Co": -1.97, "Te": -1.77}, "mean_basin_volumes_Å3": {"Sc": 14.0, "Co": 24.2, "Te": 40.1}, "electrons_outside_the_atoms_per_formula_unit": null}, "ground_state": {"method": "r²SCAN", "program": "our DFT code", "energy_above_hull_meV_per_atom": 53, "magnetic_order": "ferromagnetic"}, "notes_on_the_results": {"notes": ["The density has maxima away from the nuclei, whose 1.30 electrons per formula unit belong to no atom.", "Some are so faint that a small change of the density could remove them. Sc has +1.24 e with them and about +1.13 without, so its charge is not settled.", "The basins leave out 3% of the cell, where the density is under 0.001 electrons per bohr³ or belongs to no atom."]}, "run_times": {"this_property": ["Our DFT code, r²SCAN single point with Bader charges (19 atoms, 256 k-points, spin-polarised): 85 s on 16 vCPUs (Intel Xeon)."]}}